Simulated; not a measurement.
{"step": "MoO2(NH2)Cl* → MoO2Cl* + NH2*", "face": "β-Mo₂N(001)", "about": "Part of a network of reactions for the thermal atomic layer deposition of Mo2N on itself. The slab was cut from the crystal at rev-vdW-DF2's lattice (a = 4.244, c = 7.987 Å), and is 10.3 Å thick, with its lowest 67% of atoms held and Mo and N outermost. In rev-vdW-DF2 it had the lowest surface energy of 12 endings with the film's own formula, of 8 low-index faces that aren't polar, each in its smallest cell. In rev-vdW-DF2's tests of this slab with Cl, CO and an adatom, a finer k-mesh than the energies' moved an energy of adsorption by up to 0.03 eV (1.3%), a wider cell (where the site was the same) by 0.01 eV (0.4%), and more held layers by 0.01 eV (0.6%), where the percentages are of those energies' mean size. In rev-vdW-DF2 3.5% of the bulk crystal's phonon modes are imaginary, down to 125i cm⁻¹, so it may distort, though this slab didn't. By that functional's static energies this ending would take up more N wherever the film is stable, so a lone fragment here binds to a face that would probably be partly covered. Vibrations are taken on a rigid slab, so by the reduced mass the stretch of a bond to one of its N, other than H's, can be a quarter or more too low. The film is taken to be this form of the crystal, though it may grow in another, or be amorphous.", "method": "Plane-wave PAW DFT in our DFT code. rev-vdW-DF2 made the structures and vibrations, from starts that learned potentials proposed, and r²SCAN+rVV10, optB88-vdW and RPBE are single points on those structures. optB88-vdW is close kin to rev-vdW-DF2, so their agreement shows little, and RPBE has no dispersion, so it binds large fragments too weakly. A star marks what is adsorbed. Each fragment is alone in its cell on a clean face, where a film that grows is crowded and rough. Energies are electronic, with no zero-point energy unless they say so. The slab is Mo72N36, with its lowest 72 atoms held, in a cell of 1.08 nm² by 25 Å, with a dipole correction. Its k-mesh is 2×2 shifted for structures and 3×3 shifted for energies, which are extrapolated from a Gaussian smearing of 0.2 eV. Each energy had a search for lower electronic states. rev-vdW-DF2's also tested for a magnet, and the other methods have spin only where it found one. Wavenumbers are with the slab held still, so by the reduced mass the stretch of a bond to one of its atoms is too low, by up to about half where that atom is much the lighter. Reactants and products are each at their lowest found, and apart, from runs that aren't among those timed here. Atoms count as bonded within 1.22 times the sum of their covalent radii plus 0.1 Å, and hollows of different stacking aren't told apart.", "search": "The learned potential PET-MAD began 18 scans and 40 guesses with the bonds half made, and refined the lowest, which it also tried at 24 other places. Another learned potential climbed from 32 copies of the lowest tops. DFT tried 2 of the lowest paths, and a lower one may exist. Moves between sites and conformers are taken to be faster than the step. One calculator jumped between all these structures, which is the likely cause of any warning on its trajectory's energy.", "known_errors": ["Against 15 barriers of small molecules on Ru, Rh, Ir and NiAl, derived from measurements (three are those of functionals that match molecular beams, one of them RPBE), the mean absolute error was 0.41 eV (46% of the mean size) in rev-vdW-DF2, 0.50 (55%) in r²SCAN+rVV10, 0.35 (39%) in optB88-vdW and 0.16 (18%) in RPBE. On average rev-vdW-DF2 put the 7 from the gas 0.56 eV (77%) too low, the 5 splittings on the surface 0.29 eV (31%) too low and the 3 recombinations 0.28 eV (22%) too high. In rev-vdW-DF2, 29 differences between them of over 0.2 eV (0.87 on average) were 58% off, and 86% had the right sign. So rev-vdW-DF2 missed our pass mark (0.2 eV and 25%, with differences under 50% off and 85% right in sign). RPBE met it. Trends between faces are barely tested. No measured case had a halogen, a precursor or a large ligand, or was on Mo or a silicide.", "In all 26 whole reactions that were checked against tabulated enthalpies (of metal halides, carbonyls and RuO₄), all four methods put the way from the gaseous precursor to the film too far uphill, by a mean 1.6 to 1.9 eV a molecule (47% to 57% of the mean size). Their spread doesn't show this error, and how it's shared among the steps is unknown.", "A random 162 steps were searched again on PET-MAD alone, about three times as hard and from another seed. In rev-vdW-DF2 its top was over 0.1 eV lower (about 14% of a typical barrier) in 24, and that much higher in 11. Only 10 of the lower ones were converged saddles that lead to the products, and those were at most 0.5 eV lower.", "As a test of the program alone, VASP made r²SCAN+rVV10 single points on the same structures for 1099 steps of smaller fragments without spin. Its barriers differed from our DFT code's by a mean 0.004 eV (0.6% of their mean size), and by at most 0.03."], "outcome": "The top is a saddle that was converged on DFT's forces, with a negative curvature along its mode. DFT relaxations from its two sides gave the structures before and after it. Those could stop at 0.05 eV/Å, so either may be a shelf and no true minimum.", "top_above_the_reactants_eV": {"rev-vdW-DF2": 0.92, "r²SCAN+rVV10": 0.95, "optB88-vdW": 0.9, "RPBE": 0.91, "range": "0.05 eV, 5% of their mean size (0.05 eV without RPBE)"}, "reaction_energy_eV": {"rev-vdW-DF2": 0.79, "r²SCAN+rVV10": 0.88, "optB88-vdW": 0.78, "RPBE": 0.75, "range": "0.13 eV, 16% of their mean size (0.10 eV without RPBE)", "signs": "agree"}, "rates": {"about": "By transition-state theory, at kT/h over the highest in free energy of the top and the two sides, with no tunnelling, diffusion or count of equivalent paths. Where two fragments meet, a constant is per site, and is to be multiplied by both coverages. The adsorbate's atoms vibrate harmonically on a rigid slab, with imaginary modes and those under 50 cm⁻¹ raised to that, which understates the entropy of what is loosely bound.", "°C": [200, 300, 400], "forward": {"rev-vdW-DF2_zero_point_change_to_the_top_eV": -0.04, "rev-vdW-DF2_prefactor_over_the_top_at_300_°C_per_s": "1.2e+13", "log10_rate_constant_per_s": {"rev-vdW-DF2": [3.7, 5.4, 6.6], "r²SCAN+rVV10": [3.4, 5.1, 6.3], "optB88-vdW": [3.9, 5.5, 6.7], "RPBE": [3.8, 5.4, 6.6], "range": [0.5, 0.4, 0.4], "range_without_RPBE": [0.5, 0.4, 0.4]}}, "backward": {"rev-vdW-DF2_zero_point_change_to_the_top_eV": -0.02, "rev-vdW-DF2_prefactor_over_the_top_at_300_°C_per_s": "4.4e+12", "log10_rate_constant_per_s": {"rev-vdW-DF2": [11.5, 11.7, 11.9], "r²SCAN+rVV10": [12.1, 12.3, 12.3], "optB88-vdW": [11.6, 11.8, 12.0], "RPBE": [11.2, 11.5, 11.7], "range": [0.9, 0.8, 0.6], "range_without_RPBE": [0.6, 0.6, 0.4]}}}, "in_rev-vdW-DF2": {"apart": {"MoO2(NH2)Cl*": "Mo to 4 Mo; Cl to 1 Mo; N to 1 Mo; O to 1 Mo (×2)", "MoO2Cl*": "Mo to 4 Mo; Cl to 1 Mo; O to 1 Mo (×2)", "NH2*": "N to 2 Mo"}, "along_the_path": {"before": {"eV_against_the_top_on_the_structures_mesh": -0.92, "parting_Mo1–N3_Å": 2.17, "bonded": "Mo to 4 Mo; Cl to 1 Mo; N to 1 Mo; O to 1 Mo (×2)"}, "top": {"eV_against_the_top_on_the_structures_mesh": 0.0, "parting_Mo1–N3_Å": 2.98, "bonded": "Mo to 4 Mo; Cl to 1 Mo; N to 1 Mo; O to 1 Mo (×2)"}, "after": {"eV_against_the_top_on_the_structures_mesh": -0.22, "parting_Mo1–N3_Å": 3.69, "bonded": "Mo to 4 Mo; Cl to 1 Mo; N to 2 Mo; O to 1 Mo (×2)"}}, "at_the_top": {"bonds_to_the_slab_Å": {"Mo1–Mo(s)": [2.7, 2.76, 2.88, 2.99], "Cl2–Mo(s)": [2.53], "N3–Mo(s)": [2.1], "O6–Mo(s)": [2.01], "O7–Mo(s)": [2.02]}, "own_bonds_Å": {"Mo1–Cl2": 2.44, "N3–H4": 1.02, "N3–H5": 1.02, "Mo1–O6": 1.84, "Mo1–O7": 1.81}, "bader_charge_e": -1.57, "bader_charges_e": {"Mo1": 1.38, "Cl2": -0.59, "N3": -1.19, "H4": 0.35, "H5": 0.37, "O6": -0.98, "O7": -0.92}, "work_function_eV": {"clean": 4.15, "with_it": 4.25}, "d_band_centre_of_the_bonded_atoms_when_clean_eV": -0.3, "largest_move_of_a_slab_atom_Å": 0.3, "wavenumbers_cm-1": "203i 97 107 119 188 205 214 250 295 319 405 443 462 560 580 672 702 718 1478 3354 3460", "structure_Å": "Mo1 0.00 0.00 1.70; Cl2 -1.34 1.94 2.32; N3 2.40 1.77 1.58; H4 2.26 2.56 2.22; H5 2.75 0.95 2.10; O6 1.47 -1.11 1.81; O7 -1.38 -1.18 1.79; Mo(s) 1.51 1.61 -0.31; Mo(s) -1.52 -1.28 -0.22; Mo(s) 1.39 -1.35 -0.19; Mo(s) -1.38 1.67 -0.20"}}, "run_times": ["a search for a fragment's poses with the learned potential PET-MAD (115 atoms): 855 s on 16 vCPUs (Intel Xeon).", "a search for a step's saddles with the learned potential PET-MAD (115 atoms): 1,190 s on 16 vCPUs (Intel Xeon).", "rev-vdW-DF2 search for a saddle and its ends in our DFT code, with the learned potential PET-MAD choosing the steps (115 atoms): 1,320 s on 16 vCPUs (AMD EPYC).", "rev-vdW-DF2 relaxation of a slab in our DFT code (108 atoms): 56 s on 16 vCPUs (AMD EPYC).", "rev-vdW-DF2 single point on a slab in our DFT code, with a search for lower electronic states, 3 runs (108 to 115 atoms): 35 to 900 s each on 16 vCPUs (AMD EPYC, Intel Xeon).", "r²SCAN+rVV10 single point on a slab in our DFT code, with a search for lower electronic states, 2 runs (108 to 115 atoms): 219 to 332 s each on 16 vCPUs (AMD EPYC, Intel Xeon).", "optB88-vdW single point on a slab in our DFT code, with a search for lower electronic states, 2 runs (108 to 115 atoms): 90 to 247 s each on 16 vCPUs (AMD EPYC, Intel Xeon).", "RPBE single point on a slab in our DFT code, with a search for lower electronic states, 2 runs (108 to 115 atoms): 68 to 180 s each on 16 vCPUs (AMD EPYC, Intel Xeon).", "searches for saddles and their ends with a learned potential, and not DFT (115 atoms): 20 s on one shared H100.", "rev-vdW-DF2 force constants of an adsorbate by finite differences in our DFT code, 2 runs (115 atoms): 339 to 1,584 s each on 16 vCPUs (AMD EPYC, Intel Xeon)."]}